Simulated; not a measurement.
{"film": "amorphous InGaZnO₄ (cooled at 270 K/ps)", "defect": "one added H", "method": "Plane-wave PAW DFT in VASP 6.6.1, with the potentials In_d, Ga_d_GW, Zn, O and H, at 450 eV, in a periodic amorphous cell of about 72 metal atoms, made self-consistent at the one k-point (¼, ¼, ¼). Each run begins with a rough one in PBEsol, which in a charged cell gives a BRMIX warning, as it starts from neutral atoms. Every run is a single point at a structure that r²SCAN relaxed in our DFT code, in a cell that a learned potential had quenched. A defect's structure is a minimum from a search about one site. It needn't be the lowest there, nor its charge the stable one. The cell has one defect for about 100 O, and a uniform background cancels any charge. Its O are matched to the perfect film's by the least movement, which also names any vacant site, and a distance from the defect is from the nearest of that site and its H. The O K edge is the absorption of X-rays by one O's 1s electron, in the dipole approximation, as the mean of three polarisations. The cell is made self-consistent, without spin, with a whole 1s electron or half of one taken from that O and from the cell, in the meta-GGA r²SCAN or LAK. With that density held, the empty levels are found at four special k-points. A line's energy is its level, plus the cost in total energy of the whole hole in the same functional, plus one constant for each method, which puts crystalline ZnO's highest peak at 537.6 eV, the median of seven published spectra, which span 1.1 eV. Lines are Gaussians, 1 eV wide at half height, and there are no vibrations or excitations of a second electron. Everything is for 528 to 548 eV. The edge is where the cross-section first reaches 0.25 Mb, the mean energy is weighted by it, and a peak is a maximum that stands out by 3% of the highest. An initial-state shift is the depth of r²SCAN's 1s level with no hole, less the mean in the perfect cell. For that, the levels of the half of the atoms that lie furthest from the defect are aligned with the perfect cell's. The O is the hydroxyl's, or at a vacancy the one within 4 Å whose level the vacancy changes most, up or down. It's compared with the O at the same site of the perfect film. A film's spectrum would be the mean over all its O. The initial-state shifts aren't corrected for the charged defect's periodic images or background. In, Ga and Zn count as bonded to O within 2.65, 2.35 and 2.5 Å, and to H within 2.45, 2.2 and 2.25, and H to O within 1.3.", "film's_making": "The film is modelled by 8 cubic, periodic and stoichiometric cells of 168 atoms, with no surface and no hydrogen of their own. A learned potential cooled each from a melt, at 270 K/ps from 1,900 to 700 K, at no pressure. r²SCAN relaxed the cells to zero pressure, though a cube keeps a shear stress of about 1 GPa, and aged them: it put a vacancy (neutral, and +2) or a proton at each O, or a hydride beside each metal atom, relaxed, undid that and relaxed again, and kept any form that was over 0.04 eV lower with no O–O or metal–metal bond. A wider search can still find lower ones. A sputtered or ALD film isn't made so, and its structure may differ.", "known_errors": "At three sites in r²SCAN with a whole hole, a 3×3×3 mesh in place of the four k-points changed the cross-section by 1% on average, and moved the edge and peaks by at most 0.1 eV, though a faint peak can come or go. No larger cell was tried, and no second code has repeated a spectrum.", "lab_check": "Six measured peaks of crystalline β-Ga₂O₃, In₂O₃ and Mg(OH)₂ were compared with our nearest ones. On the scale that we had fixed beforehand, from the highest peaks of ZnO and MgO, r²SCAN's with a whole hole were 1.0 eV off on average, or 30% of the peaks' spacing, which misses our bar of 15%. That matched different peaks of MgO, so after seeing the spectra we set the scale here on ZnO alone. On it the miss is 0.5 eV (15%) with a whole hole in either functional, which is no fresh test. Half a hole does as well on the oxides, but gives no separate first peak in the hydroxide. The heights weren't checked, and we found no measured spectrum of a film like these or of a defect.", "series": "O K edges: added H atoms in amorphous InGaZnO₄ (cooled at 270 K/ps)", "cell": {"name": "cell 4, site 79", "atoms_with_no_defect": "In24 Ga24 Zn24 O96", "side_Å": 12.87, "film's_density_g/cm³": 5.75}, "charge": "+1", "hydrogen_is": "a hydroxyl", "atoms_within_4_Å_of_the_defect_or_described_below,_by_their_numbers_in_this_cell,_xyz_in_Å": "H 168: 0.00 0.00 0.00; O 107: -0.79 -0.11 0.57; O 99: 1.07 -0.39 -2.03; Ga 26: -1.87 -1.34 -0.46; O 141: 1.65 -0.54 1.71; Ga 36: -0.03 -0.13 2.47; O 73: -0.70 -2.49 -1.30; O 108: 2.24 1.91 -0.17; O 79: -2.68 -0.13 -1.56; In 12: -2.14 1.89 1.47; O 149: -0.08 2.24 -2.39; Ga 39: 1.41 1.21 -2.80; O 123: -1.34 3.15 0.01; O 106: 0.47 1.63 2.99; In 23: 0.74 3.32 -0.59; O 158: -1.93 0.34 2.85; Ga 33: 2.58 -2.08 1.25; O 93: 2.44 -2.54 -0.61; Ga 38: 0.73 -3.50 -0.68; Zn 68: 2.90 -1.11 -1.94; In 5: 3.24 1.00 1.56; In 13: -1.85 1.08 -3.14; O 94: 0.98 -3.43 1.32; In 4: 0.15 -2.10 -3.29; O 157: -0.02 -1.67 3.55; O 166: -3.18 -2.39 0.30", "about_this_form": ["A wider search in r²SCAN has since found a lower form at this site and charge.", "The film doesn't go back once this defect is undone, so its changes include a lasting rearrangement."], "O": "atom 107", "is": "a hydroxyl's O", "neighbours_(and_how_many_O_each_metal_has)": "Ga at 1.93 Å (4 O), Ga at 2.05 Å (5 O), In at 2.57 Å (5 O); H at 0.982 Å", "from_the_defect_Å": 0.98, "in_the_perfect_film": "Ga at 1.84 Å (4 O), Ga at 1.86 Å (4 O), In at 2.18 Å (5 O)", "moved_from_there_Å": 0.61, "initial-state_shift_in_r²SCAN_eV": 1.66, "of_which_the_change_from_the_perfect_film_eV": 1.25, "absorption_in_the_perfect_film": {"cross-section_in_Mb_at_every_0.5_eV_from_528_eV": {"r²SCAN, whole hole": "0.00 0.00 0.00 0.00 0.00 0.00 0.00 0.02 0.08 0.25 0.56 0.88 0.99 0.89 0.87 0.99 1.09 1.07 0.98 0.91 0.78 0.64 0.56 0.51 0.48 0.48 0.47 0.44 0.40 0.40 0.37 0.31 0.27 0.26 0.27 0.28 0.30 0.34 0.36 0.37 0.39", "r²SCAN, half a hole": "0.00 0.00 0.00 0.00 0.00 0.00 0.02 0.05 0.12 0.24 0.41 0.67 0.76 0.77 0.93 1.08 1.11 1.09 1.20 1.20 1.07 0.91 0.79 0.70 0.65 0.66 0.64 0.58 0.56 0.54 0.45 0.38 0.34 0.31 0.31 0.33 0.37 0.39 0.39 0.41 0.44", "LAK, whole hole": "0.00 0.00 0.00 0.00 0.00 0.00 0.00 0.02 0.09 0.29 0.61 0.89 0.98 0.91 0.93 1.05 1.08 1.00 0.92 0.85 0.70 0.57 0.51 0.47 0.45 0.44 0.44 0.42 0.39 0.38 0.37 0.32 0.28 0.26 0.27 0.28 0.31 0.35 0.36 0.36 0.39"}, "peaks_in_eV_(and_Mb)": {"r²SCAN, whole hole": "533.9 (0.99), 536.2 (1.10)", "r²SCAN, half a hole": "537.2 (1.23)", "LAK, whole hole": "533.9 (0.98), 535.9 (1.09)"}, "edge_eV": {"r²SCAN, whole hole": 532.5, "r²SCAN, half a hole": 532.54, "LAK, whole hole": 532.43}, "mean_energy_eV": {"r²SCAN, whole hole": 538.5, "r²SCAN, half a hole": 538.89, "LAK, whole hole": 538.44}}, "absorption_with_the_defect": {"cross-section_in_Mb_at_every_0.5_eV_from_528_eV": {"r²SCAN, whole hole": "0.00 0.00 0.00 0.00 0.00 0.00 0.00 0.00 0.00 0.00 0.01 0.05 0.17 0.41 0.65 0.84 1.12 1.79 2.39 1.92 1.12 0.82 0.67 0.49 0.46 0.50 0.49 0.44 0.40 0.38 0.40 0.40 0.40 0.37 0.33 0.29 0.27 0.31 0.40 0.45 0.48", "r²SCAN, half a hole": "0.00 0.00 0.00 0.00 0.00 0.00 0.00 0.00 0.00 0.01 0.03 0.08 0.18 0.32 0.49 0.53 0.52 0.75 1.21 1.66 1.95 1.96 1.41 0.86 0.71 0.72 0.74 0.67 0.56 0.54 0.53 0.53 0.51 0.44 0.36 0.31 0.31 0.37 0.44 0.49 0.55", "LAK, whole hole": "0.00 0.00 0.00 0.00 0.00 0.00 0.00 0.00 0.00 0.00 0.01 0.05 0.16 0.41 0.68 0.94 1.34 1.96 2.25 1.66 0.97 0.72 0.63 0.50 0.47 0.50 0.47 0.41 0.38 0.37 0.37 0.39 0.38 0.37 0.34 0.31 0.28 0.31 0.39 0.44 0.47"}, "peaks_in_eV_(and_Mb)": {"r²SCAN, whole hole": "537.0 (2.40)", "r²SCAN, half a hole": "538.3 (2.02)", "LAK, whole hole": "536.9 (2.26)"}, "edge_eV": {"r²SCAN, whole hole": 534.19, "r²SCAN, half a hole": 534.26, "LAK, whole hole": 534.2}, "mean_energy_eV": {"r²SCAN, whole hole": 539.28, "r²SCAN, half a hole": 539.96, "LAK, whole hole": 539.23}}, "change_from_the_perfect_film_eV": {"edge": {"r²SCAN, whole hole": 1.69, "r²SCAN, half a hole": 1.72, "LAK, whole hole": 1.77}, "mean energy": {"r²SCAN, whole hole": 0.78, "r²SCAN, half a hole": 1.07, "LAK, whole hole": 0.79}}, "run_times": ["r²SCAN ground state, with core levels and field gradients, in VASP, 2 runs (168 to 169 atoms): 773 to 821 s each on 16 vCPUs (AMD EPYC, Intel Xeon).", "r²SCAN single point with a core hole, and its absorption at that density, in VASP, 2 runs (168 to 169 atoms): 2,198 to 2,345 s each on 16 vCPUs (AMD EPYC).", "r²SCAN single point with half a core hole, and its absorption at that density, in VASP, 2 runs (168 to 169 atoms): 2,119 to 2,355 s each on 16 vCPUs (AMD EPYC).", "LAK single point with a core hole, and its absorption at that density, in VASP, 2 runs (168 to 169 atoms): 2,216 to 2,301 s each on 16 vCPUs (AMD EPYC).", "LAK ground state, with core levels and field gradients, in VASP, 2 runs (168 to 169 atoms): 658 to 1,181 s each on 16 vCPUs (AMD EPYC, Intel Xeon)."]}